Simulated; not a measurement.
{"formula": "ZnMnPa2O8", "space_group": "C2", "property": "Bader charges", "method": {"name": "r²SCAN, with Bader's analysis of the density", "program": "our DFT code", "known_error": "In our tests on over 100 crystals, our DFT code's and VASP's mean charges of an element differed by 0.01 e in the median, and by about 0.3 e at most, in perchlorates, where our DFT code's match a calculation with all the electrons."}, "notes": ["Sites are numbered by element in the order of the structure's list, and are given only where an element's atoms differ by 0.05 e or more.", "A Bader charge is not an oxidation state: in a salt it's usually smaller, and in an alloy it also counts how the atoms share the space.", "Our own script averages the atoms' charges, and gives any maximum of the density on a bond between two like atoms of a non-metal or metalloid to those atoms.", "The values leave out spin–orbit coupling.", "The remaining notes are on the crystal's structure and ground state.", "Few compounds of Pa have been made, so a missing competing phase is likelier than usual.", "r²SCAN can choose the wrong magnetic order, or give one to a crystal that really has none."], "caution": "The crystal's structure or ground state is in some doubt; see the notes after the results.", "values": {"mean_charges_e": {"Zn": 1.4, "Mn": 1.99, "Pa": 3.01, "O": -1.18}, "charges_of_unlike_sites_e": {"O1": -1.13, "O2": -1.19, "O3": -1.18, "O4": -1.21}, "mean_basin_volumes_Å3": {"Zn": 9.0, "Mn": 7.1, "Pa": 14.8, "O": 11.9}}, "structure": {"cell": {"a": 6.723, "b": 10.866, "c": 5.009, "beta": 129.81}, "sites": [["Zn", "2a", 0, 0, 0], ["Mn", "2b", 0, 0.819, 0.5], ["Pa", "2a", 0, 0.5306, 0], ["Pa", "2b", 0, 0.2647, 0.5], ["O", "4c", 0.1518, 0.697, 0.4145], ["O", "4c", 0.1657, 0.11, 0.8812], ["O", "4c", 0.2341, 0.3569, 0.0227], ["O", "4c", 0.234, 0.9283, 0.4781]], "relaxed_in": "r²SCAN", "starting_structure": "a calculated one from the Alexandria database"}, "ground_state": {"method": "r²SCAN", "program": "our DFT code", "energy_above_hull_meV_per_atom": 63, "magnetic_order": "antiferromagnetic"}, "notes_on_the_results": {"notes": ["The remaining notes are on the crystal's structure and ground state.", "The crystal's relaxation began in space group I-4 with 12 atoms in the primitive cell, and didn't keep that symmetry.", "Without a U, the gap in r²SCAN of a compound with moments on an open d shell can be several times too narrow."]}, "run_times": {"this_property": ["Our DFT code, r²SCAN single point with Bader charges (24 atoms, 144 k-points, spin-polarised): 88 s on 16 vCPUs (Intel Xeon)."]}}